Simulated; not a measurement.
{"formula": "YRhAu2", "space_group": "I-4m2", "property": "band gap", "method": {"name": "HSE06, without phonons or spin–orbit coupling", "program": "dft", "known_error": "In our tests HSE06 closed several narrow gaps, of up to 0.3 eV, and an optical one of 0.75 eV. A zero can also be false where the real crystal has a lower symmetry."}, "structure": {"cell": {"a": 4.203, "c": 8.306}, "sites": [["Y", "2a", 0, 0, 0], ["Rh", "2c", 0, 0.5, 0.25], ["Au", "2b", 0, 0, 0.5], ["Au", "2d", 0, 0.5, 0.75]], "relaxed_in": "r²SCAN", "starting_structure": "a calculated one from the Alexandria database"}, "values": {"band_gap_eV": 0.0, "band_gap_with_spin_orbit_eV": null}, "ground_state": {"method": "r²SCAN", "program": "dft", "energy_above_hull_meV_per_atom": 45, "band_gap_eV": 0.0, "band_gap_with_spin_orbit_eV": 0.0, "magnetic_order": "none"}, "notes_on_the_results": {"notes": ["HSE06 with spin–orbit coupling wasn't run, since so plain a metal would have no gap with it either."]}, "run_times": {"this_property": ["HSE06 single point with band energies (4 atoms, 245 k-points, bands at 4 k-points): 18 s on 16 vCPUs (Intel Xeon)."]}}